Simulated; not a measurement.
{"formula": "CaTaO2N", "space_group": "Pmc2_1", "property": "relaxed structure and ground state", "method": {"name": "r²SCAN", "program": "ABINIT 10.8.3", "in_general": "The crystal is relaxed with density functional theory in ABINIT, a plane-wave PAW code, using r²SCAN, a meta-GGA functional, with spin. DFT starts from a learned potential's guess (PET-MAD or PET-OMat) where that lies near the starting structure, and from the starting structure too where the guess goes far. A few collinear magnetic orders are tried wherever a moment survives, and the relaxation keeps the starting symmetry unless such an order lowers it. All this is at 0 K, for perfectly ordered crystals, without zero-point energy, spin–orbit coupling, a Hubbard U or long-range dispersion forces. ABINIT's PAW files are the JTH set, which was made with PBE.", "caveats": ["With this program's PAW files, the formation energies of some oxides, nitrides and fluorides lay 0.04 to 0.07 eV per atom from another program's in tests.", "The real crystal has O and N mixed. This is an ordered model of it."]}, "values": {"volume_Å3_per_atom": 12.27, "density_g_per_cm3": 7.23, "formation_energy_eV_per_atom": -2.665, "band_gap_eV": 2.0, "least_direct_gap_eV": 2.05, "magnetic_order": "none"}, "structure": {"cell": {"a": 7.787, "b": 5.56, "c": 5.669}, "sites": [["Ca", "2a", 0, 0.2354, 0], ["Ca", "2b", 0.5, 0.2563, 0.0824], ["Ta", "4c", 0.2542, 0.2644, 0.5466], ["O", "2a", 0, 0.3287, 0.5472], ["O", "2b", 0.5, 0.1533, 0.5025], ["O", "4c", 0.2035, 0.038, 0.2344], ["N", "4c", 0.2951, 0.464, 0.8152]], "relaxed_in": "r²SCAN", "starting_structure": "a calculated one from the Materials Project", "before_relaxation": {"space_group": "Pmc2_1", "cell": {"a": 7.858, "b": 5.597, "c": 5.715}, "sites": [["Ca", "2a", 0, 0.2321, 0], ["Ca", "2b", 0.5, 0.2577, 0.0868], ["Ta", "4c", 0.2541, 0.2654, 0.5494], ["O", "2a", 0, 0.332, 0.5555], ["O", "2b", 0.5, 0.1533, 0.5084], ["O", "4c", 0.202, 0.0376, 0.2414], ["N", "4c", 0.296, 0.4643, 0.8212]]}}, "notes_on_the_results": {"notes": ["Relaxed CaTaO₂N: space group Pmc2_1, 20 atoms in the primitive cell, 12.27 Å³ per atom, 7.23 g/cm³", "Neighbours: Ca1 has 8 O (6 at 2.34 to 2.66 and 2 at 3.15 Å) and 2 N at 2.83 Å [2 more N at 3.36 Å]. Ca2 has 4 O (1 at 2.32, 1 at 2.45 and 2 at 2.75 Å) and 4 N (2 at 2.48 and 2 at 2.59 Å) [2 more O at 3.31 to 3.34 Å]. Ta has 2 N at 1.91 and 2.03 Å and 4 O (1 at 2.01, 2 at 2.03 and 1 at 2.21 Å) [TaN₂O₄ octahedron, angles 84 to 97°]. O1 has 2 Ta at 2.01 Å (160° apart) and 4 Ca (1 at 2.44, 1 at 2.62 and 2 at 3.15 Å). O2 has 2 Ta at 2.03 Å (142° apart) and 2 Ca at 2.32 and 2.45 Å. O3 has 2 Ta at 2.03 and 2.21 Å and 3 Ca (1 at 2.34, 1 at 2.66 and 1 at 2.75 Å). N has 2 Ta at 1.91 and 2.03 Å (157° apart) and 3 Ca (1 at 2.48, 1 at 2.59 and 1 at 2.83 Å). The shortest Ca–Ta distance is 3.25 Å, Ta–Ta 3.83 Å and Ca–Ca 3.86 Å.", "Formation energy: −2.665 eV per atom, from fcc Ca (space group Fm-3m), bcc Ta (space group Im-3m), O₂ molecules and N₂ molecules.", "Magnetism: no moments survive from a start with parallel spins.", "Band gap (r²SCAN): 2.00 eV, indirect, from the zone-boundary point k = (0.5, 0, 0) to Γ. The least direct gap is 2.05 eV, at Γ. Here k is in the reciprocal axes of the conventional cell."]}, "run_times": {"this_calculation": ["The learned potential PET-MAD, first guess at the structure, which DFT may not use (20 atoms): 10 s on 4 vCPUs (AMD EPYC).", "ABINIT, r²SCAN single point, 2 runs (20 atoms): 6.3 min (24 k-points, spin-polarised, light settings) and 6.4 min (90 k-points) on 16 vCPUs (AMD EPYC).", "The learned potential PET-OMat, finite-difference Hessian to precondition DFT's relaxation (20 atoms): 12 s on 4 vCPUs (Intel Xeon).", "ABINIT, r²SCAN relaxation (20 atoms, 24 k-points, 3 steps): 8.5 min on 16 vCPUs (AMD EPYC).", "ABINIT, r²SCAN single point with band energies (20 atoms, 36 k-points, bands at 110 k-points): 10 min on 16 vCPUs (AMD EPYC).", "Together these used 8.4 vCPU-hours."]}}